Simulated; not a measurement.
{"formula": "Y7S8", "space_group": "Fm-3m", "property": "relaxed structure and formation energy", "method": {"name": "r²SCAN", "program": "dft", "known_error": "On compounds other than oxides and halides in our tests, it missed measured formation enthalpies by 0.06 eV per atom and volumes by 1.6% on average. Its competing phases and elements may have used one too. Put on one zero, their energies agreed within 0.13 meV per atom in nine of ten, but about one magnetic run in fifty ended in another state."}, "notes": ["A learned potential took the relaxation's first steps, and DFT finished it. No distortion of lower symmetry was looked for, except any that an order of spins or orbitals brings, so the crystal may be unstable against one.", "The hull is built from a list of measured and predicted phases of these elements, in the same method. Most of those were relaxed by a learned potential and then loosely by DFT, which in a few left the potential's cell as it was.", "In our tests the cohesive energies of 22 transition metals missed by 0.4 eV per atom on average, and a compound carries its elements' errors in proportion.", "The states at the Fermi level are averaged over about 0.1 eV.", "A label such as Y1 counts that element's sites, in the structure's order.", "The formation energy is relative to hcp Y (ferromagnetic in r²SCAN, unlike the real metal; the moments lower that metal by about 40 meV per Y atom) and orthorhombic S₈.", "Our list of phases has no other structure of this formula, so none was compared."], "structure": {"cell": {"a": 11.032}, "sites": [["Y", "4a", 0, 0, 0], ["Y", "24d", 0, 0.25, 0.25], ["S", "8c", 0.25, 0.25, 0.25], ["S", "24e", 0.2496, 0, 0]], "relaxed_in": "r²SCAN", "before_relaxation": {"source": "a guess, made by putting other elements into another crystal's structure, and relaxing or resizing it with learned potentials", "space_group": "Fm-3m", "cell": {"a": 11.033}, "sites": [["Y", "4a", 0, 0, 0], ["Y", "24d", 0, 0.25, 0.25], ["S", "8c", 0.25, 0.25, 0.25], ["S", "24e", 0.2517, 0, 0]]}}, "values": {"formation_energy_eV_per_atom": -2.345, "energy_above_hull_meV_per_atom": 0, "cohesive_energy_eV_per_atom": 5.84, "band_gap_eV": 0.0, "states_at_fermi_level_per_eV_per_atom": 0.32, "unenhanced_sommerfeld_coefficient_mJ_per_K2_per_mol_of_atoms": 0.75, "density_g_per_cm3": 4.35, "volume_Å3_per_atom": 22.38, "magnetic_order": "none", "dimensions_of_bonding": 3, "is_polar": false, "nearest_neighbours_Å": {"Y–S": 2.75}, "neighbours": {"Y1": "6 S at 2.75 Å [YS₆ octahedron]", "Y2": "6 S at 2.76 Å [YS₆ octahedron]", "S1": "6 Y at 2.76 Å", "S2": "5 Y (1 at 2.75 and 4 at 2.76 Å)"}, "shortest_distances_of_other_pairs_Å": {"Y–Y": 3.9}, "lowest_mixture_of_other_formulas": [{"formula": "Y5S6", "space_group": "C2/m", "share_of_atoms": 0.733, "formation_energy_eV_per_atom": -2.368, "structure_is_from": "Alexandria"}, {"formula": "YS", "space_group": "Fm-3m", "share_of_atoms": 0.267, "formation_energy_eV_per_atom": -2.264, "structure_is_from": "the Materials Project"}], "energy_above_that_mixture_meV_per_atom": -4}, "notes_on_the_results": {"notes": ["Through its 6 S, Y1 shares edges with 12 Y. Through its 6 S, Y2 shares edges with 10 Y, and corners with 6 Y (Y–S–Y 180°).", "The relaxed crystal is itself among the listed phases, one built by analogy with a form of Tb₃Y₄S₈.", "No lower state came from starting with parallel spins."]}, "run_times": {"relaxation_and_ground_state": ["The learned potential PET-MAD, first guess at the structure, which DFT may not use (15 atoms): 7 s on 4 vCPUs (AMD EPYC).", "r²SCAN single point, 5 runs (15 atoms): from 7 s (5×5×5 k-mesh, light settings) to 13 s (5×5×5 k-mesh, spin-polarised, light settings) on 4 vCPUs (AMD EPYC), summing to 53 s.", "r²SCAN relaxation (15 atoms, 5×5×5 k-mesh, 5 steps): 7 s on 16 vCPUs (AMD EPYC).", "r²SCAN single point with band energies (15 atoms, 5×5×5 k-mesh, bands at 47 k-points): 8 s on 16 vCPUs (AMD EPYC).", "Together these used 8.0 vCPU-minutes."]}}